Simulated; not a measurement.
{"formula": "Mg3ZnPo4", "space_group": "P-43m", "property": "effective masses", "method": {"name": "r²SCAN+rVV10 without spin–orbit coupling or phonons, as the bare bands' conductivity masses, averaged over each edge's carriers at 300 K", "program": "The DFT code and BoltzTraP2 26.3.1", "known_error": "In our tests on two lead chalcogenides, of whose gaps spin–orbit coupling takes much, masses without it were about four times the measured ones or more."}, "notes": ["The distance to the next band is the least at one k-point, among the states within 0.1 eV of the edge.", "Spin–orbit coupling splits a degenerate valence top, and in our tests on nine cubic crystals made the holes' density-of-states mass 1.8 times lighter.", "The remaining notes are on the crystal's structure and ground state.", "Nearly all the compounds of Po from which the hull is built are copies of like elements' compounds, so a missing competing phase is likelier than usual.", "The ground state's two gaps alone don't show whether spin–orbit coupling has inverted the bands.", "Without spin–orbit coupling, the gap in r²SCAN+rVV10 of a compound of Pb, Bi or Po can be far wider than the real one, as it is in PbTe and Bi₂Te₃.", "With spin–orbit coupling a gap in r²SCAN+rVV10 is usually too narrow, unless the bands are inverted, so it needn't be nearer the real one than the gap without."], "caution": "Some of these results are doubtful; see the notes after them.", "structure": {"cell": {"a": 6.544}, "sites": [["Mg", "3c", 0, 0.5, 0.5], ["Zn", "1a", 0, 0, 0], ["Po", "4e", 0.2424, 0.2424, 0.2424]], "relaxed_in": "r²SCAN+rVV10", "starting_structure": "a guess, made by putting other elements into another crystal's structure, with its cell estimated from like compounds, by learned potentials and a fit to DFT's volumes"}, "values": {"electron_mass_mₑ": 0.096, "electron_density_of_states_mass_mₑ": 0.091, "effective_density_of_conduction_states_at_300_K_per_cm3": 6.9e+17, "conduction_bottom_at": "Γ", "distance_to_the_next_conduction_band_eV": 1.36, "hole_mass_mₑ": 0.75, "hole_density_of_states_mass_mₑ": 2.5, "effective_density_of_valence_states_at_300_K_per_cm3": 9.8e+19, "valence_top_at": "Γ", "distance_to_the_next_valence_band_eV": 0.0}, "ground_state": {"method": "r²SCAN+rVV10", "program": "dft", "energy_above_hull_meV_per_atom": 14, "magnetic_order": "none"}, "notes_on_the_results": {"notes": ["Spin–orbit coupling, which is left out, takes much of HSE06's gap, so the real masses may be far from these, and even several times lighter.", "Three bands meet at the valence top, to within 5 meV."]}, "run_times": {"this_property": ["r²SCAN+rVV10 single point with band energies, 2 runs (8 atoms, 32 k-points): 14 s (bands at 1 k-point) and 26 s (bands at 19 k-points) on 4 vCPUs (Intel Xeon).", "r²SCAN+rVV10 single point with band energies, 5 runs (8 atoms, 32 k-points): from 15 s (bands at 90 k-points) to 96 s (bands at 320 k-points) on 16 vCPUs, summing to 4.1 min.", "BoltzTraP2, band interpolation and Boltzmann transport (8 atoms, 4 bands, 538 irreducible k-points): 9 s on 4 vCPUs (AMD EPYC).", "Together these used 69 vCPU-minutes."]}}